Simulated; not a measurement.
{"formula": "Ba5Nb4O15", "space_group": "P-3m1", "property": "the electronic and static permittivities, Born charges and optical vibrations at Γ", "method": {"name": "the dielectric response, starting from the crystal as relaxed in BLYP", "program": "our DFT code", "run_in": "BLYP", "as_run": ["Our DFT code calculated the response to a field and the vibrations at Γ by perturbation theory in BLYP, for the relaxed crystal."], "by_quantity": ["birefringence: BLYP, of the electrons alone, at long wavelengths; in size", "refractive index: BLYP, of the electrons alone, at long wavelengths"], "in_general": "Perturbation theory gives the electronic permittivity and, except in most magnets, the Born charges. Where it can't take the ground state's functional, another stands in. Harmonic vibrations give the ions' part. Against measurements, r²SCAN's electronic permittivity was typically 5% off (HSE06's 2%), at worst 31% high or 66% low, and the top frequency 3%. Across 120 crystals, r²SCAN's static permittivity was typically 4% off below 20, and 21% above. Our DFT code gives the electrons' response and force constants. A repeat uses VASP. Our own scripts take slopes where runs give only forces or Berry phases, impose symmetry and sum rules, find the modes, and apply Gonze and Lee's formulas."}, "notes": ["Our DFT code calculated the response to a field and the vibrations at Γ by perturbation theory in BLYP, for the relaxed crystal."], "caution": "Some of these results are doubtful; see the notes after them.", "values": {"electronic_permittivity": 4.84, "static_permittivity": null, "refractive_index": 2.2, "birefringence": 0.146, "lowest_optical_vibration_at_Γ_in_cm⁻¹": -51, "highest_vibration_at_Γ_without_the_longitudinal_shift_in_cm⁻¹": 801, "highest_vibration_at_Γ_with_the_longitudinal_shift_in_cm⁻¹": 806}, "structure": {"cell": {"a": 5.916, "c": 12.083}, "sites": [["Ba", "1a", 0, 0, 0], ["Ba", "2d", "1/3", "2/3", 0.208], ["Ba", "2d", "1/3", "2/3", 0.5691], ["Nb", "2c", 0, 0, 0.3151], ["Nb", "2d", "1/3", "2/3", 0.8956], ["O", "3e", 0.5, 0, 0], ["O", "6i", 0.162, 0.838, 0.3853], ["O", "6i", 0.1704, 0.8296, 0.8094]], "relaxed_in": "BLYP", "starting_structure": "a measured one from the Crystallography Open Database"}, "notes_on_the_results": {"notes": ["Electronic permittivity ε∞, with the ions held: 5.05 in the plane of a and b and 4.42 along c, with a mean of 4.84. Well below the gap and above the vibrations, the mean gives a refractive index of 2.200, and the birefringence is 0.146, with the lower index for a field along c.", "Born charges in e, as means over directions, with their range over an element's sites: Ba +2.59 to +3.15, Nb +5.71 to +7.22, O −3.01 to −2.39.", "The static permittivity is too unsure to count as a result. A vibration at Γ is imaginary, at 51i cm⁻¹, so in BLYP the crystal would distort, unless zero-point motion or heat holds it. The ions' response holds only at a minimum. Moving the atoms along the vibration at 51i cm⁻¹ would lower the space group to Cm or C2, or further, depending on how its components are combined. From the electrons and the real vibrations alone, the static permittivity would be 19.9 in the plane of a and b and 30.4 along c, with a mean of 23.4.", "Optical vibrations at Γ, without the longitudinal shift, run from 51i to 801 cm⁻¹, and number 69. The lowest one's kinetic energy is 89% O, and the highest one's 94% O. With the field that a long polar wave brings, the highest frequency in any direction is 806 cm⁻¹.", "By site, the lowest vibration's kinetic energy is 65% O1 and 23% O3."], "on_the_method": {"caveats": ["The static permittivity is too unsure to count as a result. A vibration at Γ is imaginary, at 51i cm⁻¹, so in BLYP the crystal would distort, unless zero-point motion or heat holds it."]}}, "run_times": {"this_calculation": ["Our DFT code, BLYP DFPT Γ-point phonons, permittivity and Born charges with their ground state (24 atoms, 75 k-points, 144-point k-mesh for the field's response in a reduced basis): 5.2 min on 16 vCPUs (AMD EPYC)."]}}